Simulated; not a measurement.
{"series": "Loss of X from PH2X as a radical, in the gas", "what_changes": "the ligand X", "about": "These values are gathered from the members' own records, and the series may have further members that aren't given here. A pair of members is compared in the methods that have both. The methods disagree on it if two put it in opposite orders, each by more than any stated margin, and it's otherwise too close to tell if one is within that margin. Signs are counted likewise. A percentage is null where the mean size is within the margin. Agreement between methods doesn't show that they're right.", "quantities": [{"quantity": "the reaction's enthalpy at 298 K, in kJ/mol", "methods_and_checks": ["Single points, in Gaussian bases, on PBE0-D3(BJ) structures, with shared vibrational and spin–orbit terms. CCSD(T) is in a triple-zeta basis, with MP2's correction to quadruple zeta. A member may never have been made. The check that follows covers only the members that are marked as within it. On 36 measured main-group bond enthalpies (nearly all to H, halogens or alkyls, and none of them to Ga or In), ωB97M-V is off by a mean of 10 kJ/mol (3.1%), and passes the marks that were set beforehand."], "members": [{"member": "PH3 (X = H)", "note": "It's within the check.", "ωB97M-V": 346.8, "PBE0-D3(BJ)": 332.5, "r²SCAN-D4": 332.3, "ωB97M(2)": 346.1, "CCSD(T)": 342.1}, {"member": "PH2Me (X = Me)", "note": "It's within the check.", "ωB97M-V": 304.6, "PBE0-D3(BJ)": 295.0, "r²SCAN-D4": 274.9, "ωB97M(2)": 305.2, "CCSD(T)": 294.0}, {"member": "PH2Et (X = Et)", "note": "It's within the check.", "ωB97M-V": 295.2, "PBE0-D3(BJ)": 283.7, "r²SCAN-D4": 264.0, "ωB97M(2)": 298.0, "CCSD(T)": 288.4}, {"member": "PH2(nPr) (X = nPr, propyl)", "note": "It's within the check.", "ωB97M-V": 297.5, "PBE0-D3(BJ)": 286.0, "r²SCAN-D4": 266.6, "ωB97M(2)": 300.5, "CCSD(T)": 291.0}, {"member": "PH2(iPr) (X = iPr, isopropyl)", "note": "It's within the check.", "ωB97M-V": 284.5, "PBE0-D3(BJ)": 270.3, "r²SCAN-D4": 251.1, "ωB97M(2)": 289.3, "CCSD(T)": 281.1}, {"member": "PH2(iBu) (X = iBu, isobutyl)", "note": "It's within the check.", "ωB97M-V": 296.6, "PBE0-D3(BJ)": 285.3, "r²SCAN-D4": 265.4, "ωB97M(2)": 299.1, "CCSD(T)": 289.7}, {"member": "PH2(tBu) (X = tBu, tert-butyl)", "note": "It's within the check.", "ωB97M-V": 277.8, "PBE0-D3(BJ)": 259.8, "r²SCAN-D4": 241.5, "ωB97M(2)": 284.2, "CCSD(T)": 276.6}, {"member": "PH2(CF3) (X = CF3, trifluoromethyl)", "note": "It's within the check.", "ωB97M-V": 311.5, "PBE0-D3(BJ)": 288.1, "r²SCAN-D4": 277.9, "ωB97M(2)": 307.6, "CCSD(T)": 299.6}, {"member": "PH2(vinyl) (X = vinyl, vinyl)", "ωB97M-V": 343.0, "PBE0-D3(BJ)": 332.3, "r²SCAN-D4": 312.5, "ωB97M(2)": 345.3, "CCSD(T)": 334.5}, {"member": "PH2Ph (X = Ph)", "note": "In PBE0-D3(BJ), PH2Ph keeps 1 stray imaginary mode, of up to 47i cm⁻¹, which pushing the atoms that way didn't remove.", "ωB97M-V": 349.9, "PBE0-D3(BJ)": 337.0, "r²SCAN-D4": 316.0, "ωB97M(2)": 352.5, "CCSD(T)": 341.2}, {"member": "PH2(SiH3) (X = SiH3, silyl)", "note": "It's within the check.", "ωB97M-V": 303.1, "PBE0-D3(BJ)": 292.3, "r²SCAN-D4": 279.9, "ωB97M(2)": 301.0, "CCSD(T)": 293.1}, {"member": "PH2(SiMe3) (X = SiMe3, trimethylsilyl)", "note": "It's within the check.", "ωB97M-V": 322.6, "PBE0-D3(BJ)": 307.6, "r²SCAN-D4": 296.0, "ωB97M(2)": 319.5, "CCSD(T)": 312.0}, {"member": "PH2F (X = F)", "note": "It's within the check.", "ωB97M-V": 467.7, "PBE0-D3(BJ)": 447.6, "r²SCAN-D4": 449.7, "ωB97M(2)": 462.4, "CCSD(T)": 457.3}, {"member": "PH2Cl (X = Cl)", "note": "It's within the check.", "ωB97M-V": 333.0, "PBE0-D3(BJ)": 325.6, "r²SCAN-D4": 320.0, "ωB97M(2)": 326.3, "CCSD(T)": 316.4}, {"member": "PH2Br (X = Br)", "note": "It's within the check.", "ωB97M-V": 265.7, "PBE0-D3(BJ)": 269.1, "r²SCAN-D4": 264.1, "ωB97M(2)": 269.9, "CCSD(T)": 262.1}, {"member": "PH2I (X = I)", "note": "It's within the check.", "ωB97M-V": 204.5, "PBE0-D3(BJ)": 212.2, "r²SCAN-D4": 203.4, "ωB97M(2)": 211.5, "CCSD(T)": 205.0}, {"member": "PH2(NCO) (X = NCO, isocyanato)", "ωB97M-V": 352.1, "PBE0-D3(BJ)": 347.9, "r²SCAN-D4": 332.8, "ωB97M(2)": 354.4, "CCSD(T)": 342.5}, {"member": "PH2(NH2) (X = NH2, amido)", "ωB97M-V": 324.8, "PBE0-D3(BJ)": 311.4, "r²SCAN-D4": 294.8, "ωB97M(2)": 324.4, "CCSD(T)": 311.6}, {"member": "PH2(NHMe) (X = NHMe, methylamido)", "ωB97M-V": 305.9, "PBE0-D3(BJ)": 291.3, "r²SCAN-D4": 273.5, "ωB97M(2)": 308.0, "CCSD(T)": 297.7}, {"member": "PH2(NHtBu) (X = NHtBu, tert-butylamido)", "ωB97M-V": 306.6, "PBE0-D3(BJ)": 292.4, "r²SCAN-D4": 274.1, "ωB97M(2)": 308.3, "CCSD(T)": 298.0}, {"member": "PH2(NMe2) (X = NMe2, dimethylamido)", "ωB97M-V": 280.6, "PBE0-D3(BJ)": 265.1, "r²SCAN-D4": 246.1, "ωB97M(2)": 284.8, "CCSD(T)": 276.0}, {"member": "PH2(NEtMe) (X = NEtMe, ethylmethylamido)", "ωB97M-V": 278.3, "PBE0-D3(BJ)": 263.1, "r²SCAN-D4": 244.0, "ωB97M(2)": 282.2, "CCSD(T)": 273.9}, {"member": "PH2(NEt2) (X = NEt2, diethylamido)", "ωB97M-V": 274.1, "PBE0-D3(BJ)": 259.1, "r²SCAN-D4": 239.8, "ωB97M(2)": 278.1, "CCSD(T)": 270.3}, {"member": "PH2(NiPr2) (X = NiPr2, diisopropylamido)", "ωB97M-V": 272.9, "PBE0-D3(BJ)": 258.6, "r²SCAN-D4": 236.3, "ωB97M(2)": 274.3, "CCSD(T)": 264.9}, {"member": "PH2(hmds) (X = hmds, bis(trimethylsilyl)amido)", "ωB97M-V": 340.0, "PBE0-D3(BJ)": 324.9, "r²SCAN-D4": 302.7, "ωB97M(2)": 342.4, "CCSD(T)": 334.1}, {"member": "PH2(OH) (X = OH, hydroxo)", "ωB97M-V": 375.9, "PBE0-D3(BJ)": 359.8, "r²SCAN-D4": 353.0, "ωB97M(2)": 375.7, "CCSD(T)": 367.4}, {"member": "PH2(OMe) (X = OMe, methoxo)", "ωB97M-V": 331.6, "PBE0-D3(BJ)": 311.2, "r²SCAN-D4": 300.4, "ωB97M(2)": 335.8, "CCSD(T)": 331.5}, {"member": "PH2(OEt) (X = OEt, ethoxo)", "ωB97M-V": 332.9, "PBE0-D3(BJ)": 312.4, "r²SCAN-D4": 301.7, "ωB97M(2)": 338.0, "CCSD(T)": 334.1}, {"member": "PH2(OiPr) (X = OiPr, isopropoxo)", "ωB97M-V": 337.9, "PBE0-D3(BJ)": 318.0, "r²SCAN-D4": 306.3, "ωB97M(2)": 341.4, "CCSD(T)": 336.6}, {"member": "PH2(OtBu) (X = OtBu, tert-butoxo)", "ωB97M-V": 331.9, "PBE0-D3(BJ)": 312.4, "r²SCAN-D4": 300.6, "ωB97M(2)": 334.8, "CCSD(T)": 330.3}, {"member": "PH2(OSiMe3) (X = OSiMe3, trimethylsiloxo)", "ωB97M-V": 389.6, "PBE0-D3(BJ)": 370.7, "r²SCAN-D4": 357.1, "ωB97M(2)": 391.5, "CCSD(T)": 387.5}, {"member": "PH2(SH) (X = SH, sulfanyl)", "ωB97M-V": 282.6, "PBE0-D3(BJ)": 278.5, "r²SCAN-D4": 268.6, "ωB97M(2)": 279.8, "CCSD(T)": 269.8}, {"member": "PH2(SMe) (X = SMe, methanethiolato)", "ωB97M-V": 271.0, "PBE0-D3(BJ)": 265.6, "r²SCAN-D4": 255.5, "ωB97M(2)": 270.3, "CCSD(T)": 261.5}], "agreement": {"margin": 4.0, "all methods": {"on_each_member's_sign": {"agree": 33, "disagree": 0}, "on_each_pair's_order": {"agree": 446, "disagree": 30, "too_close_to_tell": 52}}, "PBE0-D3(BJ) against ωB97M-V": {"on_each_member's_sign": {"agree": 33, "disagree": 0}, "on_each_pair's_order": {"agree": 473, "disagree": 9, "too_close_to_tell": 46}, "mean_difference": -12.9, "mean_absolute_difference_as_percent_of_the_mean_size": 4.3, "mean_absolute_difference_in_changes_between_members_as_percent_of_their_mean_size": 14.7}, "r²SCAN-D4 against ωB97M-V": {"on_each_member's_sign": {"agree": 33, "disagree": 0}, "on_each_pair's_order": {"agree": 468, "disagree": 15, "too_close_to_tell": 45}, "mean_difference": -27.0, "mean_absolute_difference_as_percent_of_the_mean_size": 8.6, "mean_absolute_difference_in_changes_between_members_as_percent_of_their_mean_size": 20.5}, "ωB97M(2) against ωB97M-V": {"on_each_member's_sign": {"agree": 33, "disagree": 0}, "on_each_pair's_order": {"agree": 483, "disagree": 1, "too_close_to_tell": 44}, "mean_difference": 1.51, "mean_absolute_difference_as_percent_of_the_mean_size": 1.0, "mean_absolute_difference_in_changes_between_members_as_percent_of_their_mean_size": 7.5}, "CCSD(T) against ωB97M-V": {"on_each_member's_sign": {"agree": 33, "disagree": 0}, "on_each_pair's_order": {"agree": 478, "disagree": 2, "too_close_to_tell": 48}, "mean_difference": -6.69, "mean_absolute_difference_as_percent_of_the_mean_size": 2.2, "mean_absolute_difference_in_changes_between_members_as_percent_of_their_mean_size": 10.3}}}, {"quantity": "the length of the bond that breaks, in Å", "methods_and_checks": ["Relaxed in PBE0-D3(BJ), in the DFT code. On 33 measured gas-phase bond lengths, PBE0-D3(BJ) is off by a mean of 0.009 Å (0.5%), and passes the marks that were set beforehand."], "members": [{"member": "PH3 (X = H)", "PBE0-D3(BJ)": 1.419}, {"member": "PH2Me (X = Me)", "PBE0-D3(BJ)": 1.85}, {"member": "PH2Et (X = Et)", "PBE0-D3(BJ)": 1.852}, {"member": "PH2(nPr) (X = nPr, propyl)", "PBE0-D3(BJ)": 1.851}, {"member": "PH2(iPr) (X = iPr, isopropyl)", "PBE0-D3(BJ)": 1.862}, {"member": "PH2(iBu) (X = iBu, isobutyl)", "PBE0-D3(BJ)": 1.851}, {"member": "PH2(tBu) (X = tBu, tert-butyl)", "PBE0-D3(BJ)": 1.873}, {"member": "PH2(CF3) (X = CF3, trifluoromethyl)", "PBE0-D3(BJ)": 1.882}, {"member": "PH2(vinyl) (X = vinyl, vinyl)", "PBE0-D3(BJ)": 1.823}, {"member": "PH2Ph (X = Ph)", "PBE0-D3(BJ)": 1.834}, {"member": "PH2(SiH3) (X = SiH3, silyl)", "PBE0-D3(BJ)": 2.255}, {"member": "PH2(SiMe3) (X = SiMe3, trimethylsilyl)", "PBE0-D3(BJ)": 2.267}, {"member": "PH2F (X = F)", "PBE0-D3(BJ)": 1.608}, {"member": "PH2Cl (X = Cl)", "PBE0-D3(BJ)": 2.064}, {"member": "PH2Br (X = Br)", "PBE0-D3(BJ)": 2.231}, {"member": "PH2I (X = I)", "PBE0-D3(BJ)": 2.447}, {"member": "PH2(NCO) (X = NCO, isocyanato)", "PBE0-D3(BJ)": 1.703}, {"member": "PH2(NH2) (X = NH2, amido)", "PBE0-D3(BJ)": 1.703}, {"member": "PH2(NHMe) (X = NHMe, methylamido)", "PBE0-D3(BJ)": 1.695}, {"member": "PH2(NHtBu) (X = NHtBu, tert-butylamido)", "PBE0-D3(BJ)": 1.692}, {"member": "PH2(NMe2) (X = NMe2, dimethylamido)", "PBE0-D3(BJ)": 1.702}, {"member": "PH2(NEtMe) (X = NEtMe, ethylmethylamido)", "PBE0-D3(BJ)": 1.697}, {"member": "PH2(NEt2) (X = NEt2, diethylamido)", "PBE0-D3(BJ)": 1.7}, {"member": "PH2(NiPr2) (X = NiPr2, diisopropylamido)", "PBE0-D3(BJ)": 1.684}, {"member": "PH2(hmds) (X = hmds, bis(trimethylsilyl)amido)", "PBE0-D3(BJ)": 1.715}, {"member": "PH2(OH) (X = OH, hydroxo)", "PBE0-D3(BJ)": 1.657}, {"member": "PH2(OMe) (X = OMe, methoxo)", "PBE0-D3(BJ)": 1.635}, {"member": "PH2(OEt) (X = OEt, ethoxo)", "PBE0-D3(BJ)": 1.634}, {"member": "PH2(OiPr) (X = OiPr, isopropoxo)", "PBE0-D3(BJ)": 1.631}, {"member": "PH2(OtBu) (X = OtBu, tert-butoxo)", "PBE0-D3(BJ)": 1.629}, {"member": "PH2(OSiMe3) (X = OSiMe3, trimethylsiloxo)", "PBE0-D3(BJ)": 1.63}, {"member": "PH2(SH) (X = SH, sulfanyl)", "PBE0-D3(BJ)": 2.118}, {"member": "PH2(SMe) (X = SMe, methanethiolato)", "PBE0-D3(BJ)": 2.095}]}]}